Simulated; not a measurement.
{"formula": "Ca3SiO5", "space_group": "R3m", "property": "effective masses", "method": {"name": "r²SCAN without spin–orbit coupling or phonons, as the bare bands' conductivity masses, averaged over each edge's carriers at 300 K", "program": "The DFT code and BoltzTraP2 26.3.1", "known_error": "We have no test on bands as narrow as its holes', whose masses depend strongly on the functional, and whose real carriers often hop as small polarons, while in our tests the electrons' masses of 12 semiconductors were 8% off HSE06's."}, "notes": ["A carrier's mass is the harmonic mean over directions.", "The distance to the next band is the least at one k-point, among the states within 0.1 eV of the edge.", "Values are capped at 50 mₑ. A heavier mass is only rough, and the interpolation's noise can make it far too light.", "The remaining notes are on the crystal's structure and ground state.", "A crystal with this formula and space group has been made, but this one began from another, predicted structure, and needn't have the same arrangement of atoms.", "The gap in r²SCAN is typically 20 to 30% too narrow, by our tests."], "structure": {"cell": {"a": 7.098, "c": 25.669}, "sites": [["Ca", "9b", 0.1509, 0.8491, 0], ["Ca", "9b", 0.1728, 0.8272, 0.7697], ["Ca", "9b", 0.1739, 0.8261, 0.5475], ["Si", "3a", 0, 0, 0.2243], ["Si", "3a", 0, 0, 0.44], ["Si", "3a", 0, 0, 0.6598], ["O", "3a", 0, 0, 0.0568], ["O", "3a", 0, 0, 0.2891], ["O", "3a", 0, 0, 0.5028], ["O", "3a", 0, 0, 0.5968], ["O", "3a", 0, 0, 0.8099], ["O", "3a", 0, 0, 0.938], ["O", "9b", 0.1249, 0.8751, 0.6805], ["O", "9b", 0.2081, 0.7919, 0.0865], ["O", "9b", 0.2084, 0.7916, 0.8685]], "relaxed_in": "r²SCAN", "starting_structure": "a calculated one from the Materials Project"}, "values": {"electron_mass_mₑ": 0.53, "electron_density_of_states_mass_mₑ": 0.52, "effective_density_of_conduction_states_at_300_K_per_cm3": 9.4e+18, "conduction_bottom_at": "Γ", "distance_to_the_next_conduction_band_eV": 1.35, "hole_mass_mₑ": 7.7, "hole_masses_by_direction_mₑ": {"in the ab plane": 5.4, "along c": "over 50"}, "hole_density_of_states_mass_mₑ": 11, "effective_density_of_valence_states_at_300_K_per_cm3": 8.9e+20, "valence_top_at": "Γ", "distance_to_the_next_valence_band_eV": 0.0}, "ground_state": {"method": "r²SCAN", "program": "dft", "energy_above_hull_meV_per_atom": 64, "magnetic_order": "none"}, "notes_on_the_results": {"notes": ["Holes, whose edge lies at Γ: 5.42 mₑ in the ab plane and 54 along c, with a harmonic mean of 7.74. Their density-of-states mass, with all bands and valleys, is 10.8 mₑ. Two bands meet at the edge.", "The remaining notes are on the crystal's structure and ground state.", "Another structure of this formula, one from the Materials Project in space group P-1, lies 49 meV per atom below the crystal."]}, "run_times": {"this_property": ["r²SCAN single point with band energies, 5 runs (27 atoms, 25 k-points): from 19 s (bands at 28 k-points) to 1.8 min (bands at 320 k-points) on 16 vCPUs, summing to 4.8 min.", "BoltzTraP2, band interpolation and Boltzmann transport (27 atoms, 4 bands, 199 irreducible k-points): 3 s on 4 vCPUs (AMD EPYC).", "Together these used 77 vCPU-minutes."]}}